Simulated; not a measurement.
{"formula": "Be", "space_group": "P6_3/mmc", "property": "the elastic constants, and the bulk, shear and Young's moduli", "method": {"name": "small strains, starting from the crystal as relaxed in r²SCAN+D4", "program": "our DFT code", "run_in": "r²SCAN+D4", "as_run": ["Our DFT code strained the relaxed crystal, in r²SCAN+D4."], "in_general": "The cell is strained slightly along each independent direction, its atoms are relaxed, and the elastic constants are read from the stresses, in the ground state's own method and magnetic order. The moduli are Hill's means for a dense polycrystal at 0 K. They say how a perfect crystal gives at first, and nothing of when it yields or breaks. Our DFT code, VASP or ABINIT gives the forces and stresses, and our own scripts fit the constants to them. Outside our DFT code they also relax the atoms, and they correct VASP's stress for its cutoff."}, "notes": ["Our DFT code strained the relaxed crystal, in r²SCAN+D4."], "values": {"bulk_modulus_in_GPa": 126, "shear_modulus_in_GPa": 170, "Young's_modulus_in_GPa": 352}, "structure": {"cell": {"a": 2.256, "c": 3.564}, "sites": [["Be", "2c", "1/3", "2/3", 0.25]], "relaxed_in": "r²SCAN+D4", "starting_structure": "a measured one from the Crystallography Open Database"}, "notes_on_the_results": {"notes": ["Elastic constants in GPa (atoms relaxed under strains of about 2%, x along a and y in the plane of a and b): C₁₁ = 334, C₁₂ = 27.8, C₁₃ = 2.3, C₃₃ = 406, C₄₄ = 176.", "A polycrystal, by Hill's mean: bulk modulus 126 GPa, shear modulus 170 GPa, Young's modulus 352 GPa, Poisson's ratio 0.04.", "A scan of these strained cells with the program dftd4 found no sharp step in D4."]}, "run_times": {"this_calculation": ["Our DFT code, r²SCAN+D4 relaxation in a fixed cell for the elastic constants, 5 runs (2 atoms, 29,808 k-points): from 2 s (1 step) to 20 s (3 steps) on 16 vCPUs (AMD EPYC), summing to 44 s.", "dftd4, D4 dispersion coefficients under strain (2 atoms): 1 s on 4 vCPUs (Intel Xeon).", "Together these used 12 vCPU-minutes."]}}